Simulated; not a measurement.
{"formula": "HfTa5C5", "space_group": "C2/m", "property": "Bader charges", "method": {"name": "r²SCAN, with Bader's analysis of the density", "program": "our DFT code", "known_error": "In our tests on over 100 crystals, our DFT code's and VASP's mean charges of an element differed by 0.01 e in the median, and by about 0.3 e at most, in perchlorates, where our DFT code's match a calculation with all the electrons."}, "notes": ["Sites are numbered by element in the order of the structure's list, and are given only where an element's atoms differ by 0.05 e or more.", "A Bader charge is not an oxidation state: in a salt it's usually smaller, and in an alloy it also counts how the atoms share the space.", "Our own script averages the atoms' charges, and gives any maximum of the density on a bond between two like atoms of a non-metal or metalloid to those atoms.", "Electrons between the atoms, as in an electride, count as an atom's unless the density has a maximum there.", "The values leave out spin–orbit coupling."], "structure": {"cell": {"a": 9.957, "b": 4.504, "c": 6.282, "beta": 108.58}, "sites": [["Hf", "2a", 0, 0, 0], ["Ta", "2c", 0, 0, 0.5], ["Ta", "4i", 0.3286, 0, 0.6682], ["Ta", "4i", 0.3301, 0, 0.1634], ["C", "2b", 0, 0.5, 0], ["C", "4i", 0.1679, 0, 0.3379], ["C", "4i", 0.1707, 0, 0.8327]], "relaxed_in": "r²SCAN", "starting_structure": "a calculated one from the Alexandria database"}, "values": {"mean_charges_e": {"Hf": 2.03, "Ta": 1.63, "C": -2.03}, "charges_of_unlike_sites_e": {"Ta1": 1.24, "Ta2": 1.75, "Ta3": 1.69, "C1": -2.05, "C2": -2.06, "C3": -1.99}, "mean_basin_volumes_Å3": {"Hf": 10.3, "Ta": 12.9, "C": 11.7}}, "ground_state": {"method": "r²SCAN", "program": "our DFT code", "energy_above_hull_meV_per_atom": 32, "magnetic_order": "none"}, "run_times": {"this_property": ["Our DFT code, r²SCAN single point with Bader charges (11 atoms, 672 k-points): 16 s on 16 vCPUs (AMD EPYC)."]}}